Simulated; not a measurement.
{"formula": "LaCuAl3", "space_group": "I4mm", "property": "pair of antisites", "of": {"defect": "Al and Cu on each other's sites", "charge": 0}, "method": {"name": "r²SCAN supercell, relaxed in a fixed cell", "program": "dft", "known_error": "It wasn't checked against measurement; in our tests larger cells changed it by up to 0.52 eV, and may change it by more where the two atoms aren't neighbours or leave their sites."}, "notes": ["Two nearby atoms of unlike elements, from among Al, Cu and La, were exchanged in a supercell of 50 atoms that repeats every 9.6 Å, and all atoms were relaxed in the fixed cell.", "An element's sites are numbered in the order in which the structure lists them."], "values": {"energy_to_exchange_two_nearby_atoms_eV": 0.21}, "structure": {"cell": {"a": 4.286, "c": 10.669}, "sites": [["La", "2a", 0, 0, 0], ["Cu", "2a", 0, 0, 0.3655], ["Al", "2a", 0, 0, 0.5937], ["Al", "4b", 0, 0.5, 0.25]], "relaxed_in": "r²SCAN", "starting_structure": "a calculated one from the Materials Project"}, "ground_state": {"method": "r²SCAN", "program": "dft", "energy_above_hull_meV_per_atom": 0, "magnetic_order": "none"}, "notes_on_the_results": {"notes": ["The cheapest pair that stays exchanged is Al1–Cu (2.43 Å), whose exchange takes 0.21 eV.", "The mean distance to the atoms that were nearest to each site goes from 2.66 to 2.50 Å with Cu on Al1's site (5 Al) and from 2.46 to 2.63 Å with Al on Cu's site (1 Cu and 4 Al, which end at 2.44 to 2.68 Å).", "A learned potential (PET-OMat) gave DFT its first guesses, and found no other low minimum by pushing the atoms around this pair, leaving aside any in which it goes back. Also relaxed: Al2–Cu (2.47 Å), 0.54 eV higher. That comparison is only on the relaxation's coarser k-points. Cu–La (3.35 Å) and Cu–La (3.90 Å) don't count, since on relaxing one of the two atoms goes back to its own site. Further pairs were relaxed only with that potential, which puts Al1–La (3.19 Å) and Al2–La (3.42 Å) higher, though it can misrank them."]}, "run_times": {"this_property": ["The learned potential PET-OMat, relaxations of a supercell with an antisite pair, 2 runs (50 atoms): 29 s (5 defect positions) and 48 s (1 defect position) on 16 vCPUs.", "r²SCAN relaxation in a fixed cell, 5 runs (50 atoms, 18 k-points): from 28 s (4 steps) to 2.4 min (25 steps) on 16 vCPUs (AMD EPYC), summing to 5.5 min.", "r²SCAN single point, 10 runs: from 16 s (5 atoms, 1,600 k-points) to 2.4 min (50 atoms, 160 k-points) on 16 vCPUs (AMD EPYC), summing to 9.3 min.", "r²SCAN single point (5 atoms, 180 k-points): 10 s on 4 vCPUs (AMD EPYC).", "Together these used 4.3 vCPU-hours.", "Its runs, timed or not, include those on the perfect crystal."]}}